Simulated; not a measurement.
{"formula": "In13Sn3", "space_group": "Amm2", "property": "plasma frequency and Fermi velocity", "method": {"name": "r²SCAN", "program": "The DFT code and BoltzTraP2 26.3.1", "known_error": "In our tests on 28 metals, its plasma frequencies missed the measured ones by 13% in the median and were mostly too high, most of all in the magnets Fe and FeSn, at 1.7 and 2.6 times the measured."}, "notes": ["The sums over the Fermi surface are at 300 K, without spin–orbit coupling. The plasma frequency is Drude's, unscreened. All electrons are taken to have one mean free path λ, which isn't calculated. Correlations that make electrons heavier are left out.", "The remaining notes are on the crystal's structure and ground state.", "r²SCAN puts grey tin, the reference for Sn, about 0.1 eV per atom too far below white tin, the metal (against the real difference in Mehl et al., arXiv:2010.07168). So a metal's formation energy can be about 0.1 eV too high for each Sn atom, as our fit to measured intermetallics also finds, with a wide scatter. That changes its energy above the hull only where elemental Sn is a competing phase."], "caution": "Some of these results are doubtful; see the notes after them.", "structure": {"cell": {"a": 8.484, "b": 10.662, "c": 9.464}, "sites": [["In", "2a", 0, 0, 0.0396], ["In", "2a", 0, 0, 0.4994], ["In", "2b", 0.5, 0, 1], ["In", "4c", 0.2695, 0, 0.2711], ["In", "4d", 0, 0.2569, 0.2077], ["In", "4e", 0.5, 0.2591, 0.7072], ["In", "8f", 0.2513, 0.2503, 0.9583], ["Sn", "2b", 0.5, 0, 0.5493], ["Sn", "4c", 0.2306, 0, 0.7752]], "relaxed_in": "r²SCAN", "starting_structure": "a calculated one from the Alexandria database"}, "values": {"plasma_frequency_eV": 6.84, "rms_fermi_velocity_1e5_m_per_s": 10.1, "resistivity_times_mean_free_path_1e-16_ohm_m2": 11.4, "lowest_plasma_frequency_eV": 6.3, "highest_plasma_frequency_eV": 7.18, "resistivity_times_mean_free_path_along_best_axis_1e-16_ohm_m2": 10.4, "resistivity_times_mean_free_path_along_worst_axis_1e-16_ohm_m2": 13.1}, "ground_state": {"method": "r²SCAN", "program": "dft", "energy_above_hull_meV_per_atom": 51, "magnetic_order": "none"}, "notes_on_the_results": {"notes": ["The plasma frequency is 7.18 eV along b, 7.00 along a and 6.30 along c, with a root mean square of 6.84. On their own k-mesh, these sums have 0.47 states per eV and atom at the Fermi level.", "The resistivity times λ is 10.4 × 10⁻¹⁶ Ω m² along b, 11.0 along a and 13.1 along c, with a harmonic mean of 11.4.", "A check of the slopes at some points suggests that the interpolation makes the plasma frequency about 3% too low.", "The remaining notes are on the crystal's structure and ground state.", "The crystal's relaxation moved far from the starting structure."]}, "run_times": {"this_property": ["r²SCAN single point with band energies, 21 runs (16 atoms, 108 k-points): from 19 s (bands at 42 k-points) to 4.7 min (bands at 1,372 k-points) on 16 vCPUs (AMD EPYC), summing to 50 min.", "BoltzTraP2, band interpolation and Boltzmann transport, 5 runs (16 atoms): from 7 s (8 bands, 42 irreducible k-points) to 24 s (9 bands, 1,547 irreducible k-points) on 4 vCPUs (AMD EPYC), summing to 61 s.", "BoltzTraP2, band interpolation and Boltzmann transport, 2 runs (16 atoms, 9 bands): 62 s (4,116 irreducible k-points) and 7.8 min (11,466 irreducible k-points) on 32 vCPUs (Intel Xeon).", "Together these used 18 vCPU-hours."]}}